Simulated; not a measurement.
{"material": "amorphous SiO₂/largely crystalline HfO₂ with an oxide layer of 50% Dy and 50% Sr", "family": "dipole layers between amorphous silica and largely crystalline hafnia", "design": {"dopant": "Dy", "codopant": "Sr", "share": 50}, "added_cations_1e14_per_cm2": {"Dy": 3.63, "Sr": 3.63}, "method": "Learned potentials made this structure. NEP89 quenched the two films, and PET-MAD relaxed them, and then, with every mass set to 25 u, melted the middle of the stack at 5000 K, held it at 3200 K for 4.5 ps, cooled it to 1400 K in 9 ps and then to 100 K, and relaxed it. r²SCAN in our DFT code at 500 eV (PAW, Γ point, dipole correction) then relaxed it for up to 12 steps, towards 0.12 eV/Å. Atoms tagged 0 stayed where the potentials put them, and those tagged 2 moved as one body. The undoped stacks' and crystalline oxides' values were calculated beforehand in our DFT code, with the same PAW files. A threshold shift is the vacuum step of a blank, which is the same stack with a layer of HfO₂, less this stack's. The learned potential is poor for open 4f shells, so it melted Y in place of Dy, and only the DFT relaxation tells the two apart. There Dy is trivalent, with its 4f electrons held in the core, so their levels are left out of the gap.", "check_against_measurements": "This method missed its check: for six elements, differences between mean shifts were 0.32 V off, where 0.25 was allowed and predicting no change gives 0.44. That supports a large change's direction, and not its size. The other quantities are unchecked. Measured with Dy alone, in other stacks: about −0.25 V from a 1 nm cap, of which an unknown share reached the interface (Van Elshocht et al., Journal of Vacuum Science and Technology B 27, 209, 2009). Measured with Sr alone, in other stacks: the most negative of five caps of unknown dose (Kirsch et al., Applied Physics Letters, 2008), whose shifts were 0.25 to 0.6 V in size (Sivasubramani et al., VLSI Symposium 2007).", "limits": "There is no silicon channel, gate metal or fixed charge, and the layer was put at the interface by hand. The potentials have no explicit long-range electrostatics. PET-MAD's energies favour large dipoles more than r²SCAN's do, so it probably exaggerates differences between layers. The slab's free faces can set its gap. The melt's height is fixed by an assumed volume for each oxide, which the added thickness mostly repeats.", "note": "This is one small glass. Its step scatters from glass to glass by 0.6 to 1.2 V, depending on the layer, so only the mean of many is a prediction. A state's shares are as our DFT code divides it among the atoms, and another division would give other shares.", "caution": "Some of these results are doubtful; see the notes after them.", "zero_of_the_shifts": "The blank only adds HfO₂ to HfO₂, which should shift nothing, yet its vacuum step lies 0.26 ± 0.05 V from that of the stack with no layer, for an unknown cause. So the zero of these shifts is unsure by about that much, and those from the blank were mostly more negative than the measured ones.", "threshold_shift_of_all_cells_V": {"mean": -0.905, "standard_error": 0.085, "cells": 127, "mean_from_the_stack_with_no_layer": -0.65}, "r2SCAN": {"vacuum_step_hafnia_less_silica_eV": -1.02, "slab_gap_eV": 3.846, "highest_filled_state_shares": {"Si": 0.0, "O": 0.94, "Hf": 0.02, "Sr": 0.01, "Dy": 0.03}, "lowest_empty_state_shares": {"Si": 0.0, "O": 0.4, "Hf": 0.6, "Sr": 0.0, "Dy": 0.0}, "threshold_shift_V": -0.385, "largest_force_left_eV_per_angstrom": 0.094, "dopants": {"Dy": {"effective_coordination_number": 5.38, "oxygen_bond_angstrom": 2.284, "share_of_its_oxygens_on_Si": 0.44, "share_of_its_oxygens_on_Hf": 0.5}, "Sr": {"effective_coordination_number": 5.09, "oxygen_bond_angstrom": 2.556, "share_of_its_oxygens_on_Si": 0.56, "share_of_its_oxygens_on_Hf": 0.44}}, "Si_O_Si_bridges": 43, "oxygens_on_one_Si": 10, "O_O_bonds": 0}, "structure_from_the_learned_potentials": {"cell_angstrom": [10.5, 10.5, 29.0], "elements": "Si O Si O O Si Si O Si O O O O Si O Si O O O O Si O Si O O Si Si Si O O O O Si O O Si O O O Si O O O Si O Si O O O O O O O Si Si O O O O O O O Si Si Si O Si O O Si O O O Hf O O O Hf Hf O Hf O O O O O O O O O O Hf O O O Hf O O O Hf O O O O O Hf O O O Hf O Hf O Hf Hf O Hf O O O O O Hf Hf O Hf Hf O O O Hf O Hf Hf O O Hf O O O Hf O Hf Hf Sr O O O O O O Dy O O O Sr Dy Dy O Sr Sr Dy", "tags": "000011000110111111111010000111101010110101001101010011001110000000001100122111212212122122211111112122112221221221221211122211112212211221222111111111111111111111", "positions_angstrom": [[4.75, 7.036, 8.534], [2.42, 5.132, 5.788], [0.911, 1.338, 6.053], [9.968, 1.146, 5.284], [7.848, 9.23, 10.349], [7.526, 5.859, 9.207], [4.015, 5.354, 6.166], [6.361, 6.863, 8.744], [9.177, 10.267, 5.717], [10.235, 8.508, 9.478], [5.92, 0.12, 11.628], [8.077, 5.046, 7.887], [2.71, 3.76, 12.875], [4.432, 0.466, 11.045], [6.803, 4.896, 10.318], [9.086, 8.175, 10.582], [2.278, 4.354, 10.495], [8.606, 6.692, 10.046], [4.566, 0.919, 9.486], [2.246, 8.428, 9.484], [1.307, 4.632, 9.224], [4.184, 5.686, 7.775], [3.144, 8.11, 10.793], [8.884, 2.545, 7.999], [4.571, 6.675, 5.378], [6.017, 2.934, 6.141], [1.333, 4.062, 6.382], [7.454, 0.17, 10.948], [2.799, 7.351, 12.149], [8.636, 5.201, 15.159], [3.637, 9.585, 11.256], [9.097, 10.41, 7.357], [3.269, 2.327, 13.467], [2.568, 8.235, 5.397], [3.759, 1.454, 12.143], [8.727, 3.839, 7.026], [9.601, 8.321, 12.056], [7.119, 1.074, 9.592], [7.56, 3.459, 5.936], [7.306, 3.917, 11.519], [10.188, 4.301, 6.388], [8.265, 0.676, 12.266], [1.618, 2.688, 5.547], [0.97, 7.788, 8.75], [1.06, 6.184, 8.92], [9.956, 2.646, 10.513], [4.386, 8.223, 7.474], [1.982, 1.712, 14.195], [6.209, 0.022, 7.393], [9.91, 1.138, 9.849], [0.701, 8.116, 7.215], [10.209, 9.089, 5.196], [10.413, 3.896, 9.597], [1.416, 4.015, 11.896], [6.171, 10.5, 5.763], [0.667, 1.459, 7.653], [0.622, 2.523, 11.672], [5.99, 3.178, 12.031], [4.299, 7.169, 10.087], [5.818, 1.536, 5.301], [7.659, 10.104, 5.187], [1.819, 3.884, 7.903], [4.148, 8.184, 5.851], [5.887, 1.155, 8.502], [1.2, 8.951, 5.911], [4.926, 4.071, 5.748], [9.696, 1.158, 8.243], [5.078, 9.391, 5.261], [0.451, 5.157, 12.261], [8.539, 3.935, 14.153], [1.77, 10.483, 5.923], [5.759, 2.565, 7.712], [6.309, 7.38, 19.943], [4.229, 2.476, 23.389], [0.229, 9.48, 21.801], [6.855, 4.26, 20.133], [9.427, 7.319, 19.832], [6.094, 9.551, 19.36], [6.895, 7.726, 22.286], [5.248, 10.206, 17.788], [4.232, 5.975, 23.388], [3.086, 0.727, 23.811], [1.539, 0.719, 20.176], [5.528, 7.725, 23.758], [2.248, 7.903, 15.908], [0.231, 5.978, 21.8], [5.479, 9.479, 21.802], [0.835, 5.954, 17.789], [0.276, 4.226, 23.755], [8.005, 2.476, 21.997], [8.007, 5.977, 21.995], [4.054, 6.742, 19.795], [9.961, 8.002, 15.857], [9.432, 4.536, 19.653], [3.677, 1.702, 18.876], [7.843, 5.973, 19.516], [4.16, 6.003, 14.857], [0.791, 2.694, 18.056], [8.335, 4.226, 23.808], [2.701, 6.003, 16.206], [5.476, 2.478, 21.802], [3.087, 7.727, 23.81], [2.872, 3.806, 16.707], [2.002, 7.292, 20.162], [0.226, 2.475, 21.798], [9.481, 2.475, 23.385], [3.085, 4.227, 23.813], [4.0, 8.764, 19.503], [5.527, 4.225, 23.758], [9.483, 9.475, 23.389], [6.416, 0.878, 20.155], [9.48, 5.975, 23.386], [0.279, 0.727, 23.758], [0.482, 6.041, 19.694], [1.644, 4.227, 22.285], [2.757, 9.477, 21.998], [2.712, 3.434, 18.634], [5.479, 5.976, 21.801], [8.001, 9.319, 18.865], [2.552, 0.143, 16.848], [8.019, 5.962, 17.604], [8.337, 0.728, 23.813], [4.231, 9.477, 23.387], [6.894, 0.726, 22.287], [5.262, 0.078, 14.759], [9.747, 9.587, 19.657], [0.857, 9.522, 16.076], [4.189, 4.298, 19.695], [2.754, 2.477, 22.0], [2.758, 5.975, 21.998], [5.6, 2.733, 19.553], [5.527, 0.728, 23.76], [1.644, 0.726, 22.283], [2.681, 10.254, 18.828], [5.811, 2.823, 17.61], [8.006, 9.477, 22.004], [1.646, 7.726, 22.284], [3.801, 6.263, 17.962], [8.337, 7.724, 23.812], [0.278, 7.728, 23.756], [6.893, 4.226, 22.284], [1.468, 4.192, 20.15], [9.788, 6.193, 16.459], [10.283, 2.669, 19.76], [3.644, 8.859, 14.174], [0.731, 9.428, 18.314], [0.878, 5.27, 15.404], [10.364, 0.744, 15.62], [7.325, 3.016, 14.725], [9.3, 1.009, 19.759], [9.861, 3.004, 14.106], [6.323, 1.494, 13.549], [8.484, 2.975, 10.974], [4.495, 2.637, 14.446], [7.987, 4.689, 12.78], [4.442, 5.367, 12.37], [10.426, 0.732, 13.453], [4.572, 1.228, 16.47], [1.186, 9.556, 14.061], [6.104, 4.696, 16.115], [0.513, 7.165, 13.433], [0.876, 2.868, 15.78]]}, "structure_after_r2SCAN": {"cell_angstrom": [10.5, 10.5, 29.0], "elements": "Si O Si O O Si Si O Si O O O O Si O Si O O O O Si O Si O O Si Si Si O O O O Si O O Si O O O Si O O O Si O Si O O O O O O O Si Si O O O O O O O Si Si Si O Si O O Si O O O Hf O O O Hf Hf O Hf O O O O O O O O O O Hf O O O Hf O O O Hf O O O O O Hf O O O Hf O Hf O Hf Hf O Hf O O O O O Hf Hf O Hf Hf O O O Hf O Hf Hf O O Hf O O O Hf O Hf Hf Sr O O O O O O Dy O O O Sr Dy Dy O Sr Sr Dy", "tags": "000011000110111111111010000111101010110101001101010011001110000000001100122111212212122122211111112122112221221221221211122211112212211221222111111111111111111111", "positions_angstrom": [[4.75, 7.036, 8.534], [2.42, 5.132, 5.788], [0.911, 1.338, 6.053], [9.968, 1.146, 5.284], [7.811, 9.208, 10.304], [7.514, 5.846, 9.209], [4.015, 5.354, 6.166], [6.361, 6.863, 8.744], [9.177, 10.267, 5.717], [10.221, 8.488, 9.47], [5.867, 0.066, 11.577], [8.077, 5.046, 7.887], [2.625, 3.723, 12.884], [4.382, 0.445, 11.01], [6.779, 4.856, 10.283], [9.06, 8.173, 10.564], [2.263, 4.339, 10.499], [8.583, 6.676, 10.07], [4.544, 0.897, 9.452], [2.241, 8.438, 9.466], [1.296, 4.627, 9.224], [4.184, 5.686, 7.775], [3.118, 8.094, 10.78], [8.884, 2.545, 7.999], [4.571, 6.675, 5.378], [6.017, 2.934, 6.141], [1.333, 4.062, 6.382], [7.408, 0.135, 10.922], [2.742, 7.304, 12.109], [8.514, 5.023, 15.142], [3.585, 9.57, 11.248], [9.097, 10.41, 7.357], [3.19, 2.279, 13.442], [2.568, 8.235, 5.397], [3.715, 1.448, 12.1], [8.727, 3.839, 7.026], [9.572, 8.378, 12.037], [7.105, 1.073, 9.589], [7.56, 3.459, 5.936], [7.241, 3.845, 11.471], [10.188, 4.301, 6.388], [8.201, 0.627, 12.245], [1.618, 2.688, 5.547], [0.97, 7.788, 8.75], [1.064, 6.183, 8.922], [9.933, 2.632, 10.495], [4.386, 8.223, 7.474], [1.922, 1.627, 14.166], [6.209, 0.022, 7.393], [9.893, 1.118, 9.844], [0.701, 8.116, 7.215], [10.209, 9.089, 5.196], [10.403, 3.88, 9.58], [1.363, 3.976, 11.874], [6.171, 10.5, 5.763], [0.667, 1.459, 7.653], [0.61, 2.48, 11.634], [5.926, 3.078, 11.941], [4.287, 7.167, 10.082], [5.818, 1.536, 5.301], [7.659, 10.104, 5.187], [1.819, 3.884, 7.903], [4.148, 8.184, 5.851], [5.887, 1.155, 8.502], [1.2, 8.951, 5.911], [4.926, 4.071, 5.748], [9.696, 1.158, 8.243], [5.078, 9.391, 5.261], [0.362, 5.102, 12.192], [8.429, 3.796, 14.096], [1.77, 10.483, 5.923], [5.759, 2.565, 7.712], [6.055, 7.235, 19.849], [3.942, 2.33, 23.3], [-0.058, 9.333, 21.711], [6.584, 4.12, 20.04], [9.189, 7.167, 19.74], [5.843, 9.412, 19.242], [6.608, 7.579, 22.197], [5.02, 10.077, 17.674], [3.945, 5.828, 23.299], [2.799, 0.58, 23.722], [1.283, 0.613, 20.078], [5.241, 7.578, 23.669], [2.067, 7.755, 15.856], [-0.056, 5.832, 21.711], [5.193, 9.332, 21.713], [0.648, 5.798, 17.722], [-0.011, 4.079, 23.666], [7.718, 2.329, 21.908], [7.721, 5.83, 21.906], [3.832, 6.597, 19.719], [9.785, 7.883, 15.743], [9.18, 4.384, 19.562], [3.444, 1.572, 18.804], [7.606, 5.821, 19.42], [4.004, 5.888, 14.791], [0.543, 2.559, 17.957], [8.049, 4.08, 23.719], [2.542, 5.859, 16.132], [5.19, 2.331, 21.713], [2.8, 7.58, 23.721], [2.677, 3.65, 16.644], [1.756, 7.142, 20.072], [-0.061, 2.328, 21.708], [9.194, 2.328, 23.296], [2.798, 4.08, 23.724], [3.755, 8.636, 19.413], [5.24, 4.079, 23.669], [9.197, 9.329, 23.3], [6.153, 0.728, 20.061], [9.193, 5.828, 23.296], [-0.008, 0.581, 23.668], [0.24, 5.887, 19.614], [1.357, 4.08, 22.195], [2.47, 9.331, 21.909], [2.455, 3.285, 18.569], [5.193, 5.829, 21.712], [7.757, 9.168, 18.743], [2.344, 0.022, 16.791], [7.822, 5.857, 17.516], [8.051, 0.582, 23.724], [3.944, 9.33, 23.298], [6.607, 0.58, 22.198], [5.039, 0.027, 14.68], [9.486, 9.427, 19.554], [0.69, 9.399, 15.998], [3.919, 4.167, 19.611], [2.468, 2.331, 21.91], [2.471, 5.829, 21.909], [5.345, 2.584, 19.466], [5.24, 0.581, 23.67], [1.357, 0.579, 22.194], [2.429, 10.117, 18.759], [5.595, 2.683, 17.533], [7.719, 9.33, 21.915], [1.359, 7.58, 22.195], [3.629, 6.144, 17.88], [8.05, 7.577, 23.723], [-0.009, 7.581, 23.667], [6.606, 4.08, 22.195], [1.199, 4.03, 20.073], [9.63, 6.086, 16.39], [10.028, 2.509, 19.664], [3.545, 8.719, 14.194], [0.504, 9.29, 18.231], [0.72, 5.164, 15.322], [10.23, 0.625, 15.507], [7.228, 2.869, 14.67], [9.054, 0.85, 19.665], [9.756, 2.883, 13.995], [6.19, 1.396, 13.506], [8.461, 2.945, 10.952], [4.425, 2.614, 14.405], [7.866, 4.61, 12.764], [4.382, 5.294, 12.321], [10.343, 0.609, 13.351], [4.327, 1.146, 16.398], [1.118, 9.456, 14.007], [5.962, 4.544, 16.029], [0.429, 7.087, 13.389], [0.707, 2.748, 15.705]]}, "notes_on_the_results": {"known_limit": "Where our DFT code holds a lanthanide's 4f shell in the core, it uses pslibrary's PAW files with an added f projector. That projector was set by agreement with VASP, so a repeat in VASP isn't wholly independent. "}, "run_times": ["melt and quench of 2 cells with the learned potential PET-MAD, 64 runs (162 atoms): 2,756 to 5,917 s each on 4 vCPUs (AMD EPYC, Intel Xeon).", "r²SCAN relaxation in our DFT code, 128 runs (162 atoms): 117 to 657 s each on 16 vCPUs (AMD EPYC, Intel Xeon).", "HSE06 single point in our DFT code, 3 runs (162 atoms): 577 to 1,061 s each on 16 vCPUs (AMD EPYC, Intel Xeon)."]}